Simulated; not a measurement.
{"formula": "Cr4Fe", "space_group": "C2/m", "property": "magnetic moments under pressure", "method": {"name": "r²SCAN, from cells of slightly less and more volume with the shape and atoms relaxed, at 0 K", "program": "dft", "known_error": "In our tests of r²SCAN on three strongly magnetic metals, the net moment's fall with pressure was within 12% of the measured one in two of them, but three times too small in YFe₂, and in 29 crystals whose d ln m/d ln V was 1 or more, another meta-GGA found no magnetic order in half, and typically differed by a factor of two in the rest."}, "notes": ["r²SCAN can give V, Cr or Mn moments that are too large, or that the real metal lacks, and may then make it far too soft. In one test, on ten metals in which a third or more of the atoms were of those elements and had at least 1 μB, three bulk moduli were 24 to 43% below the measured ones, and the rest within 18%.", "The remaining notes are on the crystal's structure and ground state.", "r²SCAN puts the magnetic metals Cr, Fe and Co too low in energy beside many of their compounds, so one that has been made can seem unstable, most of all where that element is among its competing phases.", "r²SCAN can give a metal moments that are too large, or that the real one lacks, and can choose the wrong order."], "values": {"log_moment_slope_with_log_volume": 1.64, "hydrostatic_bulk_modulus_GPa": 129}, "structure": {"cell": {"a": 12.041, "b": 4.139, "c": 2.52, "beta": 98}, "sites": [["Cr", "4i", 0.1982, 0, 0.7962], ["Cr", "4i", 0.4016, 0, 0.5877], ["Fe", "2a", 0, 0, 0]], "relaxed_in": "r²SCAN", "starting_structure": "a calculated one from the Alexandria database"}, "ground_state": {"method": "r²SCAN", "program": "dft", "energy_above_hull_meV_per_atom": 157, "magnetic_order": "antiferromagnetic"}, "notes_on_the_results": {"notes": ["With 2% less and more volume (steps of 0.02 in ln V), and the shape and atoms relaxed, in the same magnetic order, the pressure changes by +2.69 and −2.48 GPa, which is a bulk modulus of 129 GPa. Each 1% of volume changes a by 0.32%, b by 0.32% and c by 0.36%, and the angles too.", "The integral of the spin density's size, which is 2.36 μB per atom, changes by −3.38% when squeezed and by +3.19% when stretched, so d ln m/d ln V is 1.64."]}, "run_times": {"this_property": ["r²SCAN relaxation in a fixed cell, 9 runs (10 atoms, 324 k-points, spin-polarised): from 12 s (1 step) to 32 s (4 steps) on 16 vCPUs, summing to 3.4 min."]}}